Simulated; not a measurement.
{"material": "amorphous SiO₂/largely crystalline HfO₂ with an oxide layer of 75% P and 25% Pa", "family": "dipole layers between amorphous silica and largely crystalline hafnia", "design": {"dopant": "P", "codopant": "Pa", "share": 25}, "added_cations_1e14_per_cm2": {"P": 5.44, "Pa": 1.81}, "method": "Learned potentials made this structure. NEP89 quenched the two films, and PET-MAD relaxed them, and then, with every mass set to 25 u, melted the middle of the stack at 5000 K, held it at 3200 K for 4.5 ps, cooled it to 1400 K in 9 ps and then to 100 K, and relaxed it. r²SCAN at 500 eV (PAW, Γ point, dipole correction) then relaxed it for up to 12 steps, towards 0.12 eV/Å. Atoms tagged 0 stayed where the potentials put them, and those tagged 2 moved as one body. The undoped stacks' and crystalline oxides' values were calculated beforehand in the DFT code, with the same PAW files. A threshold shift is the vacuum step of a blank, which is the same stack with a layer of HfO₂, less this stack's. In trials with P alone, no chain of bonds joined the silica to the hafnia in 3 of 16 cells. The shift of such a cell is that of two separate faces with the oxide between them, and not of a bonded gate stack.", "check_against_measurements": "This method missed its check: for six elements, differences between mean shifts were 0.32 V off, where 0.25 was allowed and predicting no change gives 0.44. That supports a large change's direction, and not its size. The other quantities are unchecked. No measured shift was compared for P. No measured shift was compared for Pa.", "limits": "There is no silicon channel, gate metal or fixed charge, and the layer was put at the interface by hand. The potentials have no explicit long-range electrostatics. PET-MAD's energies favour large dipoles more than r²SCAN's do, so it probably exaggerates differences between layers. The slab's free faces can set its gap. The melt's height is fixed by an assumed volume for each oxide, which the added thickness mostly repeats.", "note": "This is one small glass. Its step scatters from glass to glass by 0.6 to 1.2 V, depending on the layer, so only the mean of many is a prediction. A state's shares are as the DFT code divides it among the atoms, and another division would give other shares.", "zero_of_the_shifts": "The blank only adds HfO₂ to HfO₂, which should shift nothing, yet its vacuum step lies 0.26 ± 0.05 V from that of the stack with no layer, for an unknown cause. So the zero of these shifts is unsure by about that much, and those from the blank were mostly more negative than the measured ones.", "threshold_shift_of_all_cells_V": {"mean": -0.594, "standard_error": 0.094, "cells": 126, "mean_from_the_stack_with_no_layer": -0.326}, "r2SCAN": {"vacuum_step_hafnia_less_silica_eV": -0.286, "slab_gap_eV": 2.33, "highest_filled_state_shares": {"O": 0.95, "Si": 0.0, "Hf": 0.05, "P": 0.0, "Pa": 0.0}, "lowest_empty_state_shares": {"O": 0.08, "Si": 0.0, "Hf": 0.0, "P": 0.0, "Pa": 0.91}, "threshold_shift_V": -1.066, "largest_force_left_eV_per_angstrom": 0.128, "dopants": {"P": {"effective_coordination_number": 3.93, "oxygen_bond_angstrom": 1.538, "share_of_its_oxygens_on_Si": 0.09, "share_of_its_oxygens_on_Hf": 0.65}, "Pa": {"effective_coordination_number": 4.78, "oxygen_bond_angstrom": 2.136, "share_of_its_oxygens_on_Si": 0.0, "share_of_its_oxygens_on_Hf": 0.55}}, "Si_O_Si_bridges": 47, "oxygens_on_one_Si": 2, "O_O_bonds": 0}, "structure_from_the_learned_potentials": {"cell_angstrom": [10.5, 10.5, 30.0], "elements": "O O O O Si O O Si O Si O Si O O O O O Si Si O O Si Si Si O Si O O O Si O O O Si Si O O O Si O Si O O Si O Si O O Si O O O O O Si O O O O O O Si O Si Si O O O Si O O Si O O Hf O O O O O Hf O Hf Hf O O O Hf Hf O Hf Hf O O Hf Hf O O O O O O O O O Hf O O Hf Hf O O O O O O O Hf O O O Hf Hf Hf O Hf Hf O O O Hf O O O Hf O O O Hf O Hf O Hf O O O O O P O P O O P P P O O O O O O O Pa O O O P O O Pa O", "tags": "1110101011001110101010100111111101010000011100000000000110011100111100011122121222121121222221111111221212212122121121211121112222122112211121221111111111111111111111111111", "positions_angstrom": [[2.061, 5.855, 11.484], [7.576, 8.356, 9.505], [9.726, 2.592, 11.887], [5.884, 2.443, 5.457], [0.606, 2.681, 11.049], [0.564, 1.267, 5.372], [7.079, 1.712, 11.903], [8.22, 1.629, 8.257], [8.683, 6.074, 9.48], [1.755, 5.317, 9.98], [4.979, 0.571, 7.223], [3.121, 4.092, 7.64], [6.308, 9.532, 11.531], [0.517, 9.077, 9.852], [1.043, 8.127, 12.219], [8.508, 2.124, 5.218], [10.211, 10.333, 12.236], [9.2, 8.319, 5.834], [1.413, 8.039, 8.944], [8.0, 7.351, 5.228], [5.716, 0.913, 9.804], [5.835, 0.018, 8.476], [6.61, 8.074, 10.797], [1.862, 1.843, 8.734], [3.276, 1.653, 5.588], [4.374, 7.819, 9.021], [8.405, 2.147, 9.749], [3.063, 4.92, 9.079], [9.886, 6.033, 11.867], [0.85, 6.546, 12.324], [7.885, 4.305, 11.309], [0.957, 6.501, 9.207], [7.012, 6.582, 7.505], [8.473, 5.822, 11.085], [3.934, 6.487, 6.127], [2.908, 8.185, 9.571], [9.583, 1.3, 7.454], [5.411, 6.386, 5.433], [4.66, 1.943, 6.407], [0.157, 7.94, 5.185], [6.974, 6.236, 5.904], [2.262, 10.32, 11.456], [3.145, 1.721, 9.744], [8.215, 2.704, 11.246], [1.915, 0.639, 7.643], [9.534, 1.0, 5.85], [1.792, 3.168, 7.772], [2.84, 7.321, 5.268], [8.152, 7.243, 8.466], [7.395, 0.229, 8.069], [2.162, 9.77, 5.382], [4.149, 7.168, 7.569], [7.429, 4.682, 5.586], [3.195, 5.057, 6.352], [1.643, 8.293, 5.765], [4.474, 1.083, 12.005], [5.263, 7.264, 10.278], [9.048, 9.944, 5.583], [7.467, 2.858, 7.499], [7.434, 6.96, 11.669], [1.943, 2.354, 11.943], [5.934, 0.651, 11.376], [4.41, 3.12, 7.496], [1.981, 0.748, 5.997], [3.005, 1.257, 11.32], [0.618, 1.647, 9.775], [5.25, 9.092, 8.66], [0.742, 4.093, 10.262], [7.337, 3.072, 5.891], [9.196, 7.953, 7.437], [1.437, 8.235, 7.362], [0.897, 9.483, 11.389], [1.36, 6.596, 16.326], [0.479, 8.857, 21.17], [2.229, 0.456, 24.387], [0.477, 6.854, 24.811], [8.714, 0.717, 14.117], [2.233, 9.703, 22.803], [9.264, 0.42, 16.569], [5.73, 9.71, 22.799], [9.228, 0.457, 24.385], [5.73, 7.183, 23.0], [9.104, 9.556, 20.755], [5.729, 0.46, 24.384], [5.528, 8.91, 18.933], [9.678, 0.792, 19.806], [5.729, 1.933, 22.994], [7.9, 1.901, 19.802], [7.481, 8.297, 23.283], [7.48, 4.414, 24.756], [5.729, 5.709, 24.388], [0.481, 3.042, 23.285], [3.981, 4.414, 24.76], [0.669, 3.208, 21.001], [5.848, 10.232, 17.308], [0.538, 2.341, 19.179], [2.374, 3.304, 18.988], [2.772, 5.912, 18.604], [9.087, 2.897, 18.474], [0.116, 4.848, 18.184], [0.48, 4.412, 24.756], [9.23, 7.178, 22.99], [5.222, 5.768, 17.639], [7.483, 6.857, 24.81], [7.573, 0.482, 21.182], [7.48, 3.046, 23.282], [2.23, 7.175, 22.997], [0.977, 6.095, 20.577], [3.978, 8.295, 23.287], [5.64, 4.559, 20.775], [7.48, 9.664, 24.758], [0.478, 9.662, 24.754], [7.274, 3.299, 21.046], [2.23, 1.925, 22.995], [1.927, 0.919, 19.808], [6.233, 6.191, 19.912], [3.978, 6.855, 24.815], [4.576, 7.103, 19.348], [9.231, 1.928, 22.996], [6.46, 0.841, 18.97], [3.988, 8.409, 20.989], [2.281, 4.563, 20.652], [3.979, 3.046, 23.285], [3.761, 1.83, 19.302], [2.608, 9.127, 15.532], [2.33, 9.652, 20.635], [2.229, 5.706, 24.388], [5.729, 4.461, 22.801], [3.979, 1.605, 24.811], [3.981, 9.664, 24.76], [3.328, 5.651, 16.617], [7.479, 1.607, 24.809], [9.227, 9.706, 22.8], [9.031, 8.15, 19.164], [5.893, 9.887, 20.688], [9.231, 4.455, 22.799], [0.48, 1.604, 24.814], [7.404, 8.509, 21.2], [8.981, 4.364, 17.054], [1.741, 8.718, 18.877], [9.229, 5.708, 24.382], [4.164, 0.441, 20.7], [0.481, 8.292, 23.282], [2.232, 4.454, 22.804], [5.088, 9.161, 15.708], [0.711, 0.835, 14.425], [8.779, 2.719, 15.68], [6.954, 4.063, 17.022], [5.545, 4.253, 17.493], [8.485, 6.416, 17.469], [3.858, 8.291, 15.864], [6.937, 0.958, 15.963], [1.054, 6.204, 13.882], [0.932, 5.541, 15.26], [10.108, 10.483, 13.802], [8.629, 7.939, 17.657], [4.0, 3.186, 21.094], [3.74, 7.763, 17.32], [4.173, 0.747, 17.688], [10.004, 8.318, 17.014], [1.107, 1.318, 17.366], [10.018, 5.055, 15.43], [4.429, 3.832, 16.54], [0.848, 10.118, 16.431], [3.884, 6.952, 15.092], [2.036, 4.502, 15.433], [3.943, 5.742, 20.821], [8.394, 1.26, 15.641], [7.496, 8.786, 17.186], [10.153, 9.157, 14.519], [0.721, 6.831, 18.706], [5.362, 3.513, 18.864]]}, "structure_after_r2SCAN": {"cell_angstrom": [10.5, 10.5, 30.0], "elements": "O O O O Si O O Si O Si O Si O O O O O Si Si O O Si Si Si O Si O O O Si O O O Si Si O O O Si O Si O O Si O Si O O Si O O O O O Si O O O O O O Si O Si Si O O O Si O O Si O O Hf O O O O O Hf O Hf Hf O O O Hf Hf O Hf Hf O O Hf Hf O O O O O O O O O Hf O O Hf Hf O O O O O O O Hf O O O Hf Hf Hf O Hf Hf O O O Hf O O O Hf O O O Hf O Hf O Hf O O O O O P O P O O P P P O O O O O O O Pa O O O P O O Pa O", "tags": "1110101011001110101010100111111101010000011100000000000110011100111100011122121222121121222221111111221212212122121121211121112222122112211121221111111111111111111111111111", "positions_angstrom": [[2.088, 5.78, 11.48], [7.565, 8.356, 9.493], [9.719, 2.523, 11.888], [5.884, 2.443, 5.457], [0.596, 2.631, 11.048], [0.564, 1.267, 5.372], [7.067, 1.7, 11.902], [8.22, 1.629, 8.257], [8.696, 6.081, 9.479], [1.762, 5.261, 9.982], [4.979, 0.571, 7.223], [3.121, 4.092, 7.64], [6.308, 9.514, 11.526], [0.501, 8.971, 9.831], [1.134, 8.035, 12.215], [8.508, 2.124, 5.218], [10.155, 10.15, 12.136], [9.2, 8.319, 5.834], [1.421, 7.963, 8.929], [8.0, 7.351, 5.228], [5.718, 0.906, 9.807], [5.835, 0.018, 8.476], [6.621, 8.057, 10.8], [1.862, 1.843, 8.734], [3.276, 1.653, 5.588], [4.379, 7.807, 9.028], [8.399, 2.143, 9.747], [3.082, 4.884, 9.089], [9.916, 6.01, 11.868], [0.897, 6.455, 12.362], [7.919, 4.292, 11.306], [0.974, 6.422, 9.165], [7.012, 6.582, 7.505], [8.5, 5.811, 11.088], [3.934, 6.487, 6.127], [2.903, 8.123, 9.58], [9.583, 1.3, 7.454], [5.411, 6.386, 5.433], [4.66, 1.943, 6.407], [0.157, 7.94, 5.185], [6.974, 6.236, 5.904], [2.239, 10.268, 11.412], [3.137, 1.705, 9.748], [8.213, 2.683, 11.251], [1.915, 0.639, 7.643], [9.534, 1.0, 5.85], [1.792, 3.168, 7.772], [2.84, 7.321, 5.268], [8.152, 7.243, 8.466], [7.395, 0.229, 8.069], [2.162, 9.77, 5.382], [4.149, 7.168, 7.569], [7.429, 4.682, 5.586], [3.195, 5.057, 6.352], [1.643, 8.293, 5.765], [4.454, 1.022, 11.998], [5.283, 7.243, 10.262], [9.048, 9.944, 5.583], [7.467, 2.858, 7.499], [7.461, 6.951, 11.661], [1.925, 2.294, 11.943], [5.925, 0.63, 11.379], [4.41, 3.12, 7.496], [1.981, 0.748, 5.997], [2.987, 1.207, 11.315], [0.613, 1.619, 9.758], [5.216, 9.106, 8.67], [0.738, 4.046, 10.266], [7.337, 3.072, 5.891], [9.196, 7.953, 7.437], [1.437, 8.235, 7.362], [0.918, 9.365, 11.352], [1.734, 6.146, 16.299], [0.966, 8.256, 21.216], [2.704, -0.207, 24.496], [0.952, 6.192, 24.92], [8.755, 0.464, 14.089], [2.708, 9.04, 22.912], [9.591, 0.109, 16.444], [6.205, 9.047, 22.908], [9.703, -0.206, 24.494], [6.205, 6.52, 23.109], [9.574, 8.937, 20.851], [6.204, -0.203, 24.492], [5.868, 8.373, 18.992], [10.087, 0.151, 19.822], [6.204, 1.27, 23.102], [8.305, 1.331, 19.819], [7.956, 7.634, 23.392], [7.955, 3.752, 24.865], [6.204, 5.046, 24.497], [0.956, 2.379, 23.394], [4.456, 3.751, 24.868], [1.09, 2.463, 21.128], [6.18, 9.715, 17.43], [0.975, 1.6, 19.284], [2.765, 2.642, 19.113], [3.205, 5.324, 18.358], [9.584, 2.356, 18.516], [0.519, 4.455, 18.189], [0.954, 3.749, 24.865], [9.705, 6.515, 23.099], [5.63, 5.468, 17.622], [7.958, 6.194, 24.919], [8.016, -0.134, 21.165], [7.955, 2.384, 23.391], [2.704, 6.512, 23.106], [1.446, 5.383, 20.564], [4.453, 7.632, 23.396], [6.039, 4.039, 20.851], [7.955, 9.002, 24.867], [0.953, 8.999, 24.862], [7.665, 2.704, 21.054], [2.705, 1.262, 23.104], [2.398, 0.181, 19.78], [6.53, 5.689, 20.002], [4.452, 6.192, 24.924], [4.812, 6.576, 19.381], [9.706, 1.266, 23.104], [6.713, 0.454, 19.041], [4.601, 7.826, 21.228], [2.686, 3.822, 20.815], [4.454, 2.383, 23.394], [4.242, 1.226, 19.386], [2.994, 8.855, 15.348], [2.884, 9.04, 20.821], [2.704, 5.043, 24.497], [6.204, 3.798, 22.91], [4.454, 0.942, 24.92], [4.456, 9.001, 24.869], [3.806, 5.33, 16.409], [7.953, 0.944, 24.917], [9.702, 9.043, 22.909], [9.605, 7.562, 19.206], [6.327, 9.224, 20.815], [9.705, 3.792, 22.908], [0.954, 0.941, 24.923], [7.896, 7.884, 21.281], [9.415, 3.914, 17.122], [2.817, 7.689, 19.346], [9.704, 5.045, 24.491], [4.619, -0.152, 20.816], [0.955, 7.629, 23.391], [2.707, 3.791, 22.912], [5.495, 8.83, 15.668], [0.79, 0.6, 14.234], [8.941, 2.399, 15.687], [7.402, 3.746, 17.326], [5.93, 3.938, 17.564], [9.052, 6.086, 17.282], [4.231, 7.99, 15.707], [7.18, 0.582, 16.108], [1.087, 6.041, 13.905], [1.307, 5.169, 15.17], [10.125, 10.272, 13.697], [9.18, 7.555, 17.692], [4.456, 2.576, 21.203], [4.042, 7.402, 17.125], [4.497, 0.176, 17.735], [10.548, 8.101, 17.094], [1.471, 0.75, 17.348], [10.519, 4.434, 15.442], [4.958, 3.532, 16.452], [1.129, 9.798, 16.119], [4.29, 6.694, 14.871], [2.55, 4.29, 15.039], [4.248, 5.13, 20.777], [8.577, 0.941, 15.672], [8.028, 8.46, 17.379], [10.241, 8.931, 14.398], [1.288, 6.273, 18.778], [5.592, 3.163, 18.878]]}, "run_times": ["melt and quench of 2 cells with the learned potential PET-MAD, 64 runs (172 atoms): 2,131 to 17,304 s each on 4 vCPUs (AMD EPYC, Intel Xeon).", "r²SCAN relaxation, 128 runs (172 atoms): 285 to 2,963 s each on 16 vCPUs (AMD EPYC, Intel Xeon).", "HSE06 single point, 4 runs (172 atoms): 396 to 627 s each on 16 vCPUs (AMD EPYC)."]}